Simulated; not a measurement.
{"step": "Pt(MeCp)* + H* → Pt* + MeCpH*", "abbreviations": {"MeCpH": "1-methylcyclopentadiene, C6H8", "MeCp": "methylcyclopentadienyl, C6H7"}, "face": "PtSi(011)", "about": "Part of a network of reactions for the thermal atomic layer deposition of PtSi on itself. The slab was cut from the crystal at rev-vdW-DF2's lattice (a = 5.657, b = 3.626, c = 5.967 Å), and is 8.2 Å thick, with its lowest 50% of atoms held and Si outermost. In rev-vdW-DF2 it had the lowest surface energy of 37 endings of 9 low-index faces that aren't polar, each in its smallest cell, at chemical potentials midway between those of the film's equilibria with its two neighbouring solids. In rev-vdW-DF2's tests of this slab with Cl, CO and an adatom, a finer k-mesh than the energies' moved an energy of adsorption by up to 0.02 eV (1.4%), and more held layers by 0.11 eV (9.7%), where the percentages are of those energies' mean size.", "method": "Plane-wave PAW DFT in our DFT code. rev-vdW-DF2 made the structures and vibrations, from starts that learned potentials proposed, and r²SCAN+rVV10, optB88-vdW and RPBE are single points on those structures. optB88-vdW is close kin to rev-vdW-DF2, so their agreement shows little, and RPBE has no dispersion, so it binds large fragments too weakly. A star marks what is adsorbed. Each fragment is alone in its cell on a clean face, where a film that grows is crowded and rough. Energies are electronic, with no zero-point energy unless they say so. The slab is Pt48Si48, with its lowest 48 atoms held, in a cell of 1.58 nm² by 25 Å, with a dipole correction. Its k-mesh is 2×2 shifted for structures and 2×2 shifted for energies, which are extrapolated from a Gaussian smearing of 0.2 eV. Each energy had a search for lower electronic states. rev-vdW-DF2's also tested for a magnet, and the other methods have spin only where it found one. Wavenumbers are with the slab held still, so by the reduced mass the stretch of a bond to one of its atoms is too low, by up to about half where that atom is much the lighter. Reactants and products are each at their lowest found, and apart, from runs that aren't among those timed here. Atoms count as bonded within 1.22 times the sum of their covalent radii plus 0.1 Å, and hollows of different stacking aren't told apart.", "search": "The learned potential PET-MAD began 32 scans, and refined the lowest, which it also tried at 24 other places. Another learned potential climbed from 32 copies of the lowest tops. DFT tried 2 of the lowest paths, and a lower one may exist. Moves between sites and conformers are taken to be faster than the step. One calculator jumped between all these structures, which is the likely cause of any warning on its trajectory's energy.", "known_errors": ["Against 15 barriers of small molecules on Ru, Rh, Ir and NiAl, derived from measurements (three are those of functionals that match molecular beams, one of them RPBE), the mean absolute error was 0.41 eV (46% of the mean size) in rev-vdW-DF2, 0.50 (55%) in r²SCAN+rVV10, 0.35 (39%) in optB88-vdW and 0.16 (18%) in RPBE. On average rev-vdW-DF2 put the 7 from the gas 0.56 eV (77%) too low, the 5 splittings on the surface 0.29 eV (31%) too low and the 3 recombinations 0.28 eV (22%) too high. In rev-vdW-DF2, 29 differences between them of over 0.2 eV (0.87 on average) were 58% off, and 86% had the right sign. So rev-vdW-DF2 missed our pass mark (0.2 eV and 25%, with differences under 50% off and 85% right in sign). RPBE met it. Trends between faces are barely tested. No measured case had a halogen, a precursor or a large ligand, or was on Mo or a silicide.", "In all 26 whole reactions that were checked against tabulated enthalpies (of metal halides, carbonyls and RuO₄), all four methods put the way from the gaseous precursor to the film too far uphill, by a mean 1.6 to 1.9 eV a molecule (47% to 57% of the mean size). Their spread doesn't show this error, and how it's shared among the steps is unknown.", "A random 162 steps were searched again on PET-MAD alone, about three times as hard and from another seed. In rev-vdW-DF2 its top was over 0.1 eV lower (about 14% of a typical barrier) in 24, and that much higher in 11. Only 10 of the lower ones were converged saddles that lead to the products, and those were at most 0.5 eV lower.", "As a test of the program alone, VASP made r²SCAN+rVV10 single points on the same structures for 1099 steps of smaller fragments without spin. Its barriers differed from our DFT code's by a mean 0.004 eV (0.6% of their mean size), and by at most 0.03."], "outcome": "The top is a saddle that was converged on DFT's forces, with a negative curvature along its mode. DFT relaxations from its two sides gave the structures before and after it. Those could stop at 0.05 eV/Å, so either may be a shelf and no true minimum. It's the highest point of a path of several stages, not all of which DFT followed. The saddle's mode hardly changes the reacting Pt–C or C–H distance, so it's mainly another motion, such as a turn, a slide or an approach to the slab.", "top_above_the_reactants_eV": {"r²SCAN+rVV10": 1.97, "optB88-vdW": 1.6, "RPBE": 1.67}, "reaction_energy_eV": {"rev-vdW-DF2": 0.19, "r²SCAN+rVV10": 0.27, "optB88-vdW": 0.14, "RPBE": 0.26, "range": "0.13 eV, 60% of their mean size (0.13 eV without RPBE)", "signs": "agree"}, "rates": {"about": "By transition-state theory, at kT/h over the highest in free energy of the top and the two sides, with no tunnelling, diffusion or count of equivalent paths. Where two fragments meet, a constant is per site, and is to be multiplied by both coverages. The adsorbate's atoms vibrate harmonically on a rigid slab, with imaginary modes and those under 50 cm⁻¹ raised to that, which understates the entropy of what is loosely bound.", "°C": [200, 300, 400], "forward": {"rev-vdW-DF2_zero_point_change_to_the_top_eV": 0.09, "rev-vdW-DF2_prefactor_over_the_top_at_300_°C_per_s": "2.0e+11", "log10_rate_constant_per_s": {"rev-vdW-DF2": [-7.8, -4.5, -2.2], "r²SCAN+rVV10": [-10.6, -6.9, -4.2], "optB88-vdW": [-6.7, -3.6, -1.4], "RPBE": [-7.5, -4.2, -2.0], "range": [3.9, 3.3, 2.8], "range_without_RPBE": [3.9, 3.3, 2.8]}}, "backward": {"rev-vdW-DF2_zero_point_change_to_the_top_eV": -0.04, "rev-vdW-DF2_prefactor_over_the_top_at_300_°C_per_s": "8.5e+11", "log10_rate_constant_per_s": {"rev-vdW-DF2": [-3.8, -1.0, 0.9], "r²SCAN+rVV10": [-5.8, -2.7, -0.5], "optB88-vdW": [-3.3, -0.6, 1.2], "RPBE": [-2.7, -0.2, 1.6], "range_without_RPBE": [2.5, 2.1]}}}, "in_rev-vdW-DF2": {"apart": {"Pt(MeCp)*": "Pt to 4 Pt and 2 Si; C to 1 Si", "H*": "H to 1 Si", "Pt*": "Pt to 4 Pt and 2 Si", "MeCpH*": "C to 1 Si (×2)"}, "along_the_path": {"before": {"eV_against_the_top_on_the_structures_mesh": -1.69, "parting_Pt1–C11_Å": 2.2, "forming_C13–H15_Å": 1.1, "bonded": "Pt to 4 Pt and 2 Si; C to 1 Si (×2)"}, "top": {"eV_against_the_top_on_the_structures_mesh": 0.0, "parting_Pt1–C11_Å": 2.14, "forming_C13–H15_Å": 1.1, "bonded": "Pt to 1 Pt and 2 Si; C to 1 Si (×2)"}, "after": {"eV_against_the_top_on_the_structures_mesh": -0.89, "parting_Pt1–C11_Å": 5.39, "forming_C13–H15_Å": 1.11, "bonded": "Pt to 2 Pt and 2 Si; C to 1 Si (×2)"}}, "at_the_top": {"bonds_to_the_slab_Å": {"Pt1–Si(s)": [2.32, 2.67], "Pt1–Pt(s)": [2.66], "C6–Si(s)": [2.05], "C7–Si(s)": [2.01]}, "own_bonds_Å": {"C2–C6": 1.52, "C6–C7": 1.57, "Pt1–C9": 2.33, "C7–C9": 1.53, "Pt1–C11": 2.14, "C9–C11": 1.42, "C6–C13": 1.55, "C11–C13": 1.51}, "bader_charge_e": -1.41, "bader_charges_e": {"Pt1": -0.46, "C2": 0.01, "C6": -0.46, "C7": -0.56, "C9": -0.07, "C11": -0.07, "C13": 0.05}, "work_function_eV": {"clean": 5.07, "with_it": 4.45}, "d_band_centre_of_the_bonded_atoms_when_clean_eV": -3.52, "largest_move_of_a_slab_atom_Å": 0.45, "wavenumbers_cm-1": "47i 80 111 123 146 178 211 227 271 290 365 436 462 582 638 713 761 789 857 883 920 952 962 997 1055 1064 1093 1108 1138 1156 1246 1279 1354 1372 1421 1428 1431 2853 2862 2907 2975 2981 3012 3054 3087", "structure_Å": "Pt1 0.00 0.00 1.37; C2 1.50 -4.27 2.01; H3 2.59 -4.09 1.94; H4 1.30 -4.73 2.99; H5 1.24 -5.00 1.24; C6 0.72 -2.97 1.90; C7 -0.85 -3.11 1.84; H8 -1.16 -3.82 2.64; C9 -1.27 -1.72 2.31; H10 -2.31 -1.40 2.31; C11 -0.27 -1.16 3.14; H12 -0.49 -0.48 3.97; C13 0.92 -2.10 3.16; H14 0.85 -2.76 4.05; H15 1.89 -1.60 3.20; Pt(s) 0.09 0.67 -1.21; Si(s) 1.86 1.53 0.23; Si(s) 0.94 -1.79 0.23; Si(s) -1.44 -3.88 0.08"}}, "run_times": ["a search for a fragment's poses with the learned potential PET-MAD (110 atoms): 807 s on 16 vCPUs (AMD EPYC).", "a search for a step's saddles with the learned potential PET-MAD (111 atoms): 2,698 s on 16 vCPUs (AMD EPYC).", "rev-vdW-DF2 search for a saddle and its ends in our DFT code, with the learned potential PET-MAD choosing the steps, 2 runs (111 atoms): 1,578 to 25,740 s each on 16 vCPUs (Intel Xeon).", "rev-vdW-DF2 relaxation of a slab in our DFT code (96 atoms): 43 s on 16 vCPUs (AMD EPYC).", "rev-vdW-DF2 single point on a slab in our DFT code, with a search for lower electronic states, 3 runs (96 to 111 atoms): 25 to 432 s each on 16 vCPUs (AMD EPYC).", "r²SCAN+rVV10 single point on a slab in our DFT code, with a search for lower electronic states, 2 runs (96 to 111 atoms): 137 to 500 s each on 16 vCPUs (AMD EPYC, Intel Xeon).", "optB88-vdW single point on a slab in our DFT code, with a search for lower electronic states, 2 runs (96 to 111 atoms): 42 to 57 s each on 16 vCPUs (AMD EPYC, Intel Xeon).", "RPBE single point on a slab in our DFT code, with a search for lower electronic states, 2 runs (96 to 111 atoms): 25 to 74 s each on 16 vCPUs (AMD EPYC, Intel Xeon).", "searches for saddles and their ends with a learned potential, and not DFT (111 atoms): 53 s on one shared H100.", "rev-vdW-DF2 force constants of an adsorbate by finite differences in our DFT code, 3 runs (111 atoms): 659 to 729 s each on 16 vCPUs (AMD EPYC)."]}